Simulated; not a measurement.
{"formula": "ZrPd6Al", "space_group": "P4/mmm", "property": "electric field gradients and quadrupole couplings", "method": {"name": "r²SCAN", "program": "our DFT code", "known_error": "In our tests on 74 crystals, 83 quadrupole couplings of various elements lay typically 10% from the measured ones, and within 25% four times in five, though small ones can be far off."}, "notes": ["The gradients are for atoms at rest. Vzz is the tensor's principal value of largest size. A coupling is the size of eQVzz/h, for the isotope's tabulated quadrupole moment Q (Stone, IAEA, INDC(NDS)-0833, 2021). A site's number counts its element's sites in the structure's order."], "caution": "Some of these results are doubtful; see the notes after them.", "values": {"sites": {"Zr": {"Vzz_1e21_V_per_m2": -0.03}, "Pd1": {"Vzz_1e21_V_per_m2": -11.7, "asymmetry": 0.0, "isotope": "105Pd", "quadrupole_coupling_size_MHz": 186, "highest_NQR_line_MHz": 55.9}, "Pd2": {"Vzz_1e21_V_per_m2": -5.44, "asymmetry": 0.0, "isotope": "105Pd", "quadrupole_coupling_size_MHz": 86.8, "highest_NQR_line_MHz": 26.1}, "Pd3": {"Vzz_1e21_V_per_m2": -8.11, "asymmetry": 0.0, "isotope": "105Pd", "quadrupole_coupling_size_MHz": 129, "highest_NQR_line_MHz": 38.8}, "Al": {"Vzz_1e21_V_per_m2": -0.14, "asymmetry": 0.0, "Vzz_axis": "along c", "isotope": "27Al", "quadrupole_coupling_size_MHz": 0.488, "highest_NQR_line_MHz": 0.146}}}, "structure": {"cell": {"a": 3.963, "c": 7.77}, "sites": [["Zr", "1a", 0, 0, 0], ["Pd", "1c", 0.5, 0.5, 0], ["Pd", "1d", 0.5, 0.5, 0.5], ["Pd", "4i", 0, 0.5, 0.258], ["Al", "1b", 0, 0, 0.5]], "relaxed_in": "r²SCAN", "starting_structure": "a calculated one from the Alexandria database"}, "ground_state": {"method": "r²SCAN", "program": "our DFT code", "energy_above_hull_meV_per_atom": 0, "magnetic_order": "none"}, "notes_on_the_results": {"notes": ["By Löwdin's projections, Al's p orbital along the axis of Vzz holds 0.70 electrons, and the two across it 0.66 each on average. These counts move charge from anions to cations, so they compare only between sites with like neighbours, and to about 0.03 electron. In our tests an imbalance of under 0.2 electron followed the gradient poorly.", "The gradient at Pd1, Pd2 and Pd3 is what is left of large parts that cancel. In our repeats of gradients over 0.3 × 10²¹ V/m² that passed our other checks, our DFT code's and VASP's sizes differed by over a quarter at 3 of 36 sites of Pd and 12 of 55 of Pt.", "At Zr, Pd1, Pd2 and Pd3, a coarser mesh of k-points may change the gradient by up to a quarter, or by 0.04 × 10²¹ V/m² where it is small.", "At Zr the asymmetry comes out as 0.00, and 91Zr's coupling and highest NQR line as 0.148 and 0.044 MHz. Only Vzz is given as a value, and it shows only that the gradient is near zero, since in a metal so small a one may be mostly the k-mesh's noise."]}, "run_times": {"this_property": ["Our DFT code, r²SCAN single point with electric field gradients (8 atoms, 3,150 k-points): 13 s on 16 vCPUs (AMD EPYC).", "Our DFT code, r²SCAN single point with electric field gradients (8 atoms, 1,536 k-points): 32 s on 4 vCPUs (AMD EPYC).", "Our DFT code, r²SCAN single point (8 atoms, 810 k-points): 26 s on 4 vCPUs (AMD EPYC).", "Together these used 7.3 vCPU-minutes."]}}